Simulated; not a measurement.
{"formula": "Rb2OsF6", "space_group": "I4/mmm", "property": "refractive index and optical absorption", "method": {"name": "r²SCAN by independent particles, moved to HSE06's gap, without excitons, local fields, phonons or spin–orbit coupling", "program": "dft", "known_error": "In our test on PbTe, whose gap spin–orbit coupling nearly closes, this method falsely made it a solar cell of 28% efficiency."}, "notes": ["Spin–orbit coupling, which is left out, may change the gap and this spectrum.", "The onsets share the error of HSE06's gap. In our one test on a magnet of a 4d or 5d metal HSE06's gap was about 2 eV wider than the measured one, and in 44 magnetic insulators of 3d metals it missed by 0.7 eV on average.", "The remaining notes are on the crystal's structure and ground state.", "With spin–orbit coupling a gap in r²SCAN is usually too narrow, so it needn't be nearer the real one than the gap without.", "The magnetic orders were compared without spin–orbit coupling, which is strong on Os, and can change which is lowest.", "r²SCAN can choose the wrong magnetic order, or give one to a crystal that really has none."], "caution": "Some of these results are doubtful; see the notes after them.", "structure": {"cell": {"a": 6.23, "c": 8.204}, "sites": [["Rb", "4d", 0, 0.5, 0.25], ["Os", "2a", 0, 0, 0], ["F", "4e", 0, 0, 0.2324], ["F", "8h", 0.2239, 0.2239, 0]], "relaxed_in": "r²SCAN", "starting_structure": "a calculated one from the Alexandria database"}, "values": {"refractive_index_at_long_wavelengths": 1.52, "electronic_permittivity": 2.31, "refractive_index_at_589_nm": 1.53, "refractive_index_at_589_nm_by_polarisation": {"across c": 1.53, "along c": 1.54}, "birefringence_at_long_wavelengths": 0.014, "birefringence_at_589_nm": 0.016, "abbe_number": null, "onset_of_direct_absorption_at_1_per_μm_eV": 3.77, "onset_above_band_gap_eV": 1.42, "onset_of_direct_absorption_at_10_per_μm_eV": 7.12, "direct_absorption_at_589_nm_per_μm": 0, "efficiency_of_an_ideal_solar_cell_0.5_μm_thick_by_direct_absorption_percent": 0.3}, "ground_state": {"method": "r²SCAN", "program": "dft", "energy_above_hull_meV_per_atom": 21, "magnetic_order": "antiferromagnetic"}, "notes_on_the_results": {"notes": ["Spin–orbit coupling takes much of r²SCAN's gap, so this spectrum, which lacks it, may be far from the real one.", "Every transition is moved up by 1.57 eV, which makes the least direct gap 2.35 eV, as in HSE06. That is also its band gap, to within 0.02 eV.", "The transition across r²SCAN's least direct gap is forbidden or nearly so: its Kane energy 2|p|²/m is under 0.01 eV. No transition at that point up to 3.0 eV higher has a mean Kane energy of 1 eV.", "Direct absorption that is under 1 per μm, but can still matter in a thick piece, begins at the least direct gap of 2.35 eV.", "The polarisations' onsets lie close together: their spread, from where one reaches 1 per μm to where all do, is 0.01 eV.", "Up to 9 eV, the mean ε₂, smoothed by 0.1 eV, has peaks of 0.13 at 3.8 eV, 2.4 at 7.2 eV and 0.80 at 8.2 eV.", "The mean index rises by 0.0089 from 656 to 486 nm, for an Abbe number of 59.5, which doesn't count, since the crystal absorbs at or near those wavelengths.", "Sunlight (AM1.5G) offers 8.3 mA/cm² above the band gap of 2.34 eV, of which a film 500 nm thick on a mirror, with no reflection at its front, absorbs 0.2. With only the radiative loss of a perfect absorber with that gap, a film's efficiency would be 0.3%. That is as uncertain as the absorption near the edge.", "The shift exceeds the gap that it corrects, so the strength of the absorption near the edge is uncertain. Where that absorption is strong, the index is uncertain too, even at long wavelengths. In a magnet one shift for all transitions is crude, and those within an ion's own shell, which colour many such crystals, are missing. If p, d or f levels of Os form a band edge, spin–orbit coupling mixes them, which can brighten a weak or forbidden transition, though not one that parity forbids.", "The remaining notes are on the crystal's structure and ground state.", "The crystal's relaxation began in space group Fm-3m with 9 atoms in the primitive cell, and didn't keep that symmetry.", "The crystal lies 21 meV per atom above another structure of this formula, one built by analogy with a form of Rb₂ReF₆, in space group P-3m1.", "Without a U, the gap in r²SCAN of a compound with moments on an open d shell can be several times too narrow.", "By the formula's charges, its Os has four 5d electrons, and in an octahedron spin–orbit coupling usually leaves such an ion with no moment (J = 0). So the real crystal may well have no moments on Os, and no order of them. In our tests K₂OsBr₆ and Ba₂YIrO₆ kept their moments even with the coupling, though both are really non-magnetic (Warzanowski et al., doi:10.1103/PhysRevB.108.125120, 2023; and Hammerath et al., arXiv:1707.06027, 2017)."]}, "run_times": {"this_property": ["HSE06 single point (18 atoms, 32 k-points, spin-polarised): 26 s on 16 vCPUs (Intel Xeon).", "r²SCAN single point with independent-particle optics (18 atoms, 108 k-points, 150 bands, k·p interpolation between the k-points, spin-polarised): 2.1 min on 4 vCPUs (Intel Xeon).", "r²SCAN single point with independent-particle optics (18 atoms, 108 k-points, 1 k-point for the optics, 35 empty bands, spin-polarised): 45 s on 4 vCPUs (Intel Xeon).", "Together these used 18 vCPU-minutes."]}}